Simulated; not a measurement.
{"material": "amorphous Sr₀.₇Si₀.₃O₁.₃ on GaN", "family": "amorphous insulators on GaN and silicon carbide", "design": {"channel": "GaN", "host": "Sr", "guest": "Si", "share": 0.3, "nitrogen": 0}, "what": "one periodic stack of amorphous Sr₀.₇Si₀.₃O₁.₃ and GaN(0001), with two interfaces", "formula": "Ga120Sr35H18N120O74Si15", "method": "Quenched from the melt with the learned potential PET-MAD, and partly relaxed in r²SCAN with the channel's inner planes held. The barriers use this stack's line-up, HSE06 edges for the channel, and dielectric-dependent PBE0 edges for the vibrating glass. The channel is two mirrored halves, whose backs are capped with hydrogen and face each other across a gap.", "check_against_measurements": {"summary": "Barriers for holes were compared with 18 photoemission values from three groups, mostly of simple oxides on GaN. A change of insulator within one group's values was 0.63 eV off, against 1.03 eV for predicting no change, but among the metal oxides alone it was hardly better than predicting no change. Barriers for electrons failed the same check (1.6 eV off, no better than no change), and oxynitrides, the interface's own dipole and the other properties are unchecked.", "properties": {"barrier for holes": {"bar": "missed, with an error in a change of 0.63 eV, where 0.5 was allowed and predicting no change gives 1.03", "least_change_taken_as_resolved": "0.65 eV"}}, "failed": {"barrier for electrons": "an error in a change of 1.63 eV, against a bar of 0.50 and 1.60 for predicting no change"}}, "known_limit": "Against 12 measured cases on GaN and SiC, ten of this method's conduction edges were within about 0.8 eV, as often high as low. MgO's was about 3 eV too low, and that of an oxide of Al and Ti 1.5 eV too high. So a change in the barrier for electrons between insulators was no better than predicting none.", "caveats": ["By our own rule, a cell is partly crystallised if its cations' strongest Bragg peak is over half a perfect crystal's. Glassy ones have 0.15 to 0.4 of it, and some lie between.", "The hybrid's gaps of these glasses can miss those of real films by about 2 eV either way. Silica's is 9.9 eV against a measured 8.9 (Afanas'ev and Stesmans, 2000), and MgO's barriers on GaN are 2.3 eV for holes and 0.1 for electrons, against a measured 1.2 and 2.8 (Supardan and colleagues, 2019)."], "quench_ps": 13.8, "partly_crystallised": false, "strongest_bragg_peak_of_the_cations": 0.196, "barriers_ev": {"electrons": 2.274, "holes": 0.336}, "r2scan_gap_at_one_k_point_ev": 1.218, "largest_force_left_ev_angstrom": 0.082, "structure_from_learned_potential": {"lattice_angstrom": [[9.567, 5.524, 0.0], [-9.567, 5.524, 0.0], [0.0, 0.0, 50.254]], "sites_fractional": [["Ga", 0.0028, 0.5042, 0.5521], ["Ga", 0.1607, 0.834, 0.5601], ["Ga", 0.0054, 0.0059, 0.5581], ["Ga", 0.1686, 0.3336, 0.559], ["Ga", 0.3363, 0.6683, 0.56], ["Ga", 0.3342, 0.1673, 0.5571], ["Ga", 0.4942, 0.4997, 0.5563], ["Ga", 0.6664, 0.8344, 0.5488], ["Ga", 0.497, 0.0036, 0.5615], ["Ga", 0.6643, 0.3388, 0.5572], ["Ga", 0.833, 0.6712, 0.5589], ["Ga", 0.828, 0.1687, 0.563], ["N", 0.1707, 0.6702, 0.5455], ["N", 0.3302, 0.9973, 0.546], ["N", 0.1676, 0.1703, 0.5442], ["N", 0.3291, 0.5008, 0.5452], ["N", 0.4995, 0.8374, 0.5454], ["N", 0.4985, 0.3352, 0.5442], ["N", 0.6652, 0.6659, 0.5439], ["N", 0.835, 0.0054, 0.5467], ["N", 0.6656, 0.1706, 0.5468], ["N", 0.8356, 0.5057, 0.5454], ["N", 0.9949, 0.8354, 0.5454], ["N", 0.9981, 0.3323, 0.5474], ["Ga", 0.169, 0.6692, 0.5064], ["Ga", 0.3331, 0.9994, 0.5073], ["Ga", 0.1675, 0.1674, 0.5062], ["Ga", 0.3322, 0.5, 0.5067], ["Ga", 0.4968, 0.8341, 0.5061], ["Ga", 0.4992, 0.3327, 0.506], ["Ga", 0.6667, 0.6644, 0.5052], ["Ga", 0.8368, 0.0039, 0.5063], ["Ga", 0.6662, 0.1663, 0.5078], ["Ga", 0.8323, 0.5006, 0.506], ["Ga", 0.9998, 0.8337, 0.5069], ["Ga", 0.9998, 0.3312, 0.5069], ["N", 0.0, 0.5, 0.4939], ["N", 0.1667, 0.8333, 0.4939], ["N", 0.0, 0.0, 0.4939], ["N", 0.1667, 0.3333, 0.4939], ["N", 0.3333, 0.6667, 0.4939], ["N", 0.3333, 0.1667, 0.4939], ["N", 0.5, 0.5, 0.4939], ["N", 0.6667, 0.8333, 0.4939], ["N", 0.5, 0.0, 0.4939], ["N", 0.6667, 0.3333, 0.4939], ["N", 0.8333, 0.6667, 0.4939], ["N", 0.8333, 0.1667, 0.4939], ["Ga", 0.0, 0.5, 0.455], ["Ga", 0.1667, 0.8333, 0.455], ["Ga", 0.0, 0.0, 0.455], ["Ga", 0.1667, 0.3333, 0.455], ["Ga", 0.3333, 0.6667, 0.455], ["Ga", 0.3333, 0.1667, 0.455], ["Ga", 0.5, 0.5, 0.455], ["Ga", 0.6667, 0.8333, 0.455], ["Ga", 0.5, 0.0, 0.455], ["Ga", 0.6667, 0.3333, 0.455], ["Ga", 0.8333, 0.6667, 0.455], ["Ga", 0.8333, 0.1667, 0.455], ["N", 0.1667, 0.6667, 0.4422], ["N", 0.3333, 1.0, 0.4422], ["N", 0.1667, 0.1667, 0.4422], ["N", 0.3333, 0.5, 0.4422], ["N", 0.5, 0.8333, 0.4422], ["N", 0.5, 0.3333, 0.4422], ["N", 0.6667, 0.6667, 0.4422], ["N", 0.8333, 1.0, 0.4422], ["N", 0.6667, 0.1667, 0.4422], ["N", 0.8333, 0.5, 0.4422], ["N", 0.0, 0.8333, 0.4422], ["N", 1.0, 0.3333, 0.4422], ["Ga", 0.1667, 0.6667, 0.4033], ["Ga", 0.3333, 1.0, 0.4033], ["Ga", 0.1667, 0.1667, 0.4033], ["Ga", 0.3333, 0.5, 0.4033], ["Ga", 0.5, 0.8333, 0.4033], ["Ga", 0.5, 0.3333, 0.4033], ["Ga", 0.6667, 0.6667, 0.4033], ["Ga", 0.8333, 1.0, 0.4033], ["Ga", 0.6667, 0.1667, 0.4033], ["Ga", 0.8333, 0.5, 0.4033], ["Ga", 0.0, 0.8333, 0.4033], ["Ga", 1.0, 0.3333, 0.4033], ["N", 0.0, 0.5, 0.3905], ["N", 0.1667, 0.8333, 0.3905], ["N", 0.0, 0.0, 0.3905], ["N", 0.1667, 0.3333, 0.3905], ["N", 0.3333, 0.6667, 0.3905], ["N", 0.3333, 0.1667, 0.3905], ["N", 0.5, 0.5, 0.3905], ["N", 0.6667, 0.8333, 0.3905], ["N", 0.5, 0.0, 0.3905], ["N", 0.6667, 0.3333, 0.3905], ["N", 0.8333, 0.6667, 0.3905], ["N", 0.8333, 0.1667, 0.3905], ["Ga", 0.0, 0.5, 0.3516], ["Ga", 0.1667, 0.8333, 0.3516], ["Ga", 0.0, 0.0, 0.3516], ["Ga", 0.1667, 0.3333, 0.3516], ["Ga", 0.3333, 0.6667, 0.3516], ["Ga", 0.3333, 0.1667, 0.3516], ["Ga", 0.5, 0.5, 0.3516], ["Ga", 0.6667, 0.8333, 0.3516], ["Ga", 0.5, 0.0, 0.3516], ["Ga", 0.6667, 0.3333, 0.3516], ["Ga", 0.8333, 0.6667, 0.3516], ["Ga", 0.8333, 0.1667, 0.3516], ["N", 0.1667, 0.6667, 0.3389], ["N", 0.3333, 1.0, 0.3389], ["N", 0.1667, 0.1667, 0.3389], ["N", 0.3333, 0.5, 0.3389], ["N", 0.5, 0.8333, 0.3389], ["N", 0.5, 0.3333, 0.3389], ["N", 0.6667, 0.6667, 0.3389], ["N", 0.8333, 1.0, 0.3389], ["N", 0.6667, 0.1667, 0.3389], ["N", 0.8333, 0.5, 0.3389], ["N", 0.0, 0.8333, 0.3389], ["N", 1.0, 0.3333, 0.3389], ["H", 0.3333, 1.0, 0.3186], ["H", 0.1667, 0.1667, 0.3186], ["H", 0.3333, 0.5, 0.3186], ["H", 0.5, 0.8333, 0.3186], ["H", 0.6667, 0.6667, 0.3186], ["H", 0.6667, 0.1667, 0.3186], ["H", 0.8333, 0.5, 0.3186], ["H", 0.0, 0.8333, 0.3186], ["H", 1.0, 0.3333, 0.3186], ["Ga", 0.0029, 0.4973, 0.9973], ["Ga", 0.1709, 0.8358, 0.0017], ["Ga", 0.9918, 0.9892, 0.9985], ["Ga", 0.1569, 0.3189, 0.9983], ["Ga", 0.3309, 0.6632, 0.0085], ["Ga", 0.3364, 0.1672, 0.0007], ["Ga", 0.5024, 0.5033, 0.997], ["Ga", 0.6655, 0.8331, 0.0002], ["Ga", 0.5013, 0.0012, 0.0038], ["Ga", 0.6747, 0.3332, 0.997], ["Ga", 0.8358, 0.6608, 0.998], ["Ga", 0.8285, 0.1596, 0.0004], ["N", 0.1652, 0.6659, 0.0134], ["N", 0.3357, 0.0013, 0.0142], ["N", 0.1644, 0.1576, 0.0123], ["N", 0.3292, 0.4936, 0.012], ["N", 0.4984, 0.8317, 0.014], ["N", 0.5042, 0.3365, 0.011], ["N", 0.6686, 0.6676, 0.0115], ["N", 0.8301, 0.9962, 0.0135], ["N", 0.6665, 0.1659, 0.0136], ["N", 0.838, 0.497, 0.0122], ["N", 0.0009, 0.8275, 0.0127], ["N", 0.9959, 0.3279, 0.012], ["Ga", 0.1634, 0.6659, 0.0526], ["Ga", 0.3332, 0.0006, 0.0526], ["Ga", 0.1658, 0.1648, 0.0511], ["Ga", 0.3331, 0.4959, 0.0518], ["Ga", 0.5021, 0.8347, 0.0532], ["Ga", 0.5019, 0.3343, 0.0505], ["Ga", 0.6675, 0.6665, 0.0507], ["Ga", 0.8337, 0.0, 0.0517], ["Ga", 0.6681, 0.1687, 0.052], ["Ga", 0.8339, 0.4996, 0.0507], ["Ga", 0.9989, 0.8324, 0.0513], ["Ga", 0.9995, 0.3331, 0.0509], ["N", 0.0, 0.5, 0.0644], ["N", 0.1667, 0.8333, 0.0644], ["N", 0.0, 0.0, 0.0644], ["N", 0.1667, 0.3333, 0.0644], ["N", 0.3333, 0.6667, 0.0644], ["N", 0.3333, 0.1667, 0.0644], ["N", 0.5, 0.5, 0.0644], ["N", 0.6667, 0.8333, 0.0644], ["N", 0.5, 0.0, 0.0644], ["N", 0.6667, 0.3333, 0.0644], ["N", 0.8333, 0.6667, 0.0644], ["N", 0.8333, 0.1667, 0.0644], ["Ga", 0.0, 0.5, 0.1034], ["Ga", 0.1667, 0.8333, 0.1034], ["Ga", 0.0, 0.0, 0.1034], ["Ga", 0.1667, 0.3333, 0.1034], ["Ga", 0.3333, 0.6667, 0.1034], ["Ga", 0.3333, 0.1667, 0.1034], ["Ga", 0.5, 0.5, 0.1034], ["Ga", 0.6667, 0.8333, 0.1034], ["Ga", 0.5, 0.0, 0.1034], ["Ga", 0.6667, 0.3333, 0.1034], ["Ga", 0.8333, 0.6667, 0.1034], ["Ga", 0.8333, 0.1667, 0.1034], ["N", 0.1667, 0.6667, 0.1161], ["N", 0.3333, 1.0, 0.1161], ["N", 0.1667, 0.1667, 0.1161], ["N", 0.3333, 0.5, 0.1161], ["N", 0.5, 0.8333, 0.1161], ["N", 0.5, 0.3333, 0.1161], ["N", 0.6667, 0.6667, 0.1161], ["N", 0.8333, 1.0, 0.1161], ["N", 0.6667, 0.1667, 0.1161], ["N", 0.8333, 0.5, 0.1161], ["N", 0.0, 0.8333, 0.1161], ["N", 1.0, 0.3333, 0.1161], ["Ga", 0.1667, 0.6667, 0.155], ["Ga", 0.3333, 1.0, 0.155], ["Ga", 0.1667, 0.1667, 0.155], ["Ga", 0.3333, 0.5, 0.155], ["Ga", 0.5, 0.8333, 0.155], ["Ga", 0.5, 0.3333, 0.155], ["Ga", 0.6667, 0.6667, 0.155], ["Ga", 0.8333, 1.0, 0.155], ["Ga", 0.6667, 0.1667, 0.155], ["Ga", 0.8333, 0.5, 0.155], ["Ga", 0.0, 0.8333, 0.155], ["Ga", 1.0, 0.3333, 0.155], ["N", 0.0, 0.5, 0.1678], ["N", 0.1667, 0.8333, 0.1678], ["N", 0.0, 0.0, 0.1678], ["N", 0.1667, 0.3333, 0.1678], ["N", 0.3333, 0.6667, 0.1678], ["N", 0.3333, 0.1667, 0.1678], ["N", 0.5, 0.5, 0.1678], ["N", 0.6667, 0.8333, 0.1678], ["N", 0.5, 0.0, 0.1678], ["N", 0.6667, 0.3333, 0.1678], ["N", 0.8333, 0.6667, 0.1678], ["N", 0.8333, 0.1667, 0.1678], ["Ga", 0.0, 0.5, 0.2067], ["Ga", 0.1667, 0.8333, 0.2067], ["Ga", 0.0, 0.0, 0.2067], ["Ga", 0.1667, 0.3333, 0.2067], ["Ga", 0.3333, 0.6667, 0.2067], ["Ga", 0.3333, 0.1667, 0.2067], ["Ga", 0.5, 0.5, 0.2067], ["Ga", 0.6667, 0.8333, 0.2067], ["Ga", 0.5, 0.0, 0.2067], ["Ga", 0.6667, 0.3333, 0.2067], ["Ga", 0.8333, 0.6667, 0.2067], ["Ga", 0.8333, 0.1667, 0.2067], ["N", 0.1667, 0.6667, 0.2195], ["N", 0.3333, 1.0, 0.2195], ["N", 0.1667, 0.1667, 0.2195], ["N", 0.3333, 0.5, 0.2195], ["N", 0.5, 0.8333, 0.2195], ["N", 0.5, 0.3333, 0.2195], ["N", 0.6667, 0.6667, 0.2195], ["N", 0.8333, 1.0, 0.2195], ["N", 0.6667, 0.1667, 0.2195], ["N", 0.8333, 0.5, 0.2195], ["N", 0.0, 0.8333, 0.2195], ["N", 1.0, 0.3333, 0.2195], ["H", 0.3333, 1.0, 0.2398], ["H", 0.1667, 0.1667, 0.2398], ["H", 0.3333, 0.5, 0.2398], ["H", 0.5, 0.8333, 0.2398], ["H", 0.6667, 0.6667, 0.2398], ["H", 0.6667, 0.1667, 0.2398], ["H", 0.8333, 0.5, 0.2398], ["H", 0.0, 0.8333, 0.2398], ["H", 1.0, 0.3333, 0.2398], ["O", 0.4992, 0.998, 0.9638], ["O", 0.6148, 0.4912, 0.6365], ["Sr", 0.1447, 0.7975, 0.8187], ["O", 0.3435, 0.2385, 0.8306], ["O", 0.1507, 0.5689, 0.6508], ["Sr", 0.8588, 0.29, 0.7058], ["Sr", 0.627, 0.7042, 0.7457], ["O", 0.1052, 0.4381, 0.906], ["O", 0.4841, 0.4082, 0.7485], ["O", 0.0799, 0.2454, 0.6887], ["Sr", 0.5484, 0.371, 0.9372], ["O", 0.3924, 0.9812, 0.66], ["O", 0.3367, 0.751, 0.8274], ["O", 0.9599, 0.8472, 0.8058], ["Sr", 0.3392, 0.5136, 0.6279], ["Sr", 0.4322, 0.4461, 0.8693], ["Si", 0.9288, 0.2679, 0.8174], ["Si", 0.5127, 0.9407, 0.6665], ["O", 0.7815, 0.1183, 0.9643], ["O", 0.4977, 0.9969, 0.5971], ["O", 0.7173, 0.6763, 0.7039], ["O", 0.6808, 0.5043, 0.8541], ["O", 0.0051, 0.8675, 0.9113], ["O", 0.3542, 0.1396, 0.9636], ["O", 0.2102, 0.8342, 0.7286], ["O", 0.9081, 0.825, 0.7537], ["Si", 0.9986, 0.5355, 0.6632], ["O", 0.8262, 0.924, 0.6395], ["Sr", 0.0928, 0.1207, 0.8391], ["O", 0.6763, 0.354, 0.7246], ["Sr", 0.9693, 0.7447, 0.711], ["O", 0.9375, 0.3446, 0.7504], ["Sr", 0.9572, 0.8226, 0.6258], ["O", 0.8561, 0.0605, 0.7144], ["Sr", 0.2822, 0.8029, 0.6226], ["O", 0.8661, 0.3796, 0.6559], ["Sr", 0.7303, 0.8701, 0.6824], ["O", 0.6205, 0.8458, 0.9639], ["O", 0.4726, 0.792, 0.6507], ["Sr", 0.6398, 0.894, 0.6134], ["O", 0.2862, 0.3417, 0.9101], ["Si", 0.7536, 0.5298, 0.8837], ["O", 0.6635, 0.5707, 0.9033], ["Sr", 0.7398, 0.7333, 0.8321], ["Si", 0.1883, 0.1714, 0.6054], ["Si", 0.003, 0.8329, 0.8803], ["O", 0.3274, 0.6056, 0.7361], ["Sr", 0.2654, 0.6958, 0.6979], ["O", 0.6259, 0.912, 0.7671], ["O", 0.7817, 0.655, 0.5946], ["O", 0.4733, 0.5999, 0.83], ["Sr", 0.0304, 0.6926, 0.9379], ["O", 0.0089, 0.1651, 0.9023], ["O", 0.1862, 0.1709, 0.6372], ["Sr", 0.4609, 0.9433, 0.7398], ["Sr", 0.1873, 0.0033, 0.7561], ["O", 0.0112, 0.5388, 0.6963], ["O", 0.1118, 0.7954, 0.594], ["O", 0.3216, 0.0195, 0.801], ["O", 0.1776, 0.3415, 0.864], ["Si", 0.1406, 0.3174, 0.8958], ["O", 0.1478, 0.296, 0.963], ["O", 0.9815, 0.6538, 0.7787], ["O", 0.4961, 0.523, 0.9613], ["Sr", 0.7186, 0.307, 0.8443], ["Sr", 0.2809, 0.5108, 0.944], ["Sr", 0.9496, 0.1741, 0.641], ["Si", 0.0184, 0.1069, 0.7081], ["Sr", 0.3931, 0.9292, 0.8802], ["O", 0.3486, 0.0008, 0.9209], ["O", 0.9152, 0.8922, 0.8639], ["O", 0.2222, 0.8603, 0.9651], ["O", 0.3576, 0.6721, 0.5954], ["O", 0.4474, 0.3151, 0.699], ["O", 0.6, 0.8614, 0.8462], ["Sr", 0.5653, 0.9793, 0.807], ["Sr", 0.1273, 0.5473, 0.7652], ["O", 0.5591, 0.2712, 0.8038], ["O", 0.95, 0.947, 0.9642], ["O", 0.8792, 0.1969, 0.8473], ["O", 0.0355, 0.2267, 0.8036], ["O", 0.1094, 0.154, 0.7359], ["Sr", 0.2747, 0.1032, 0.6765], ["Sr", 0.2843, 0.3879, 0.72], ["O", 0.781, 0.2014, 0.8007], ["O", 0.4247, 0.1437, 0.7389], ["O", 0.8137, 0.1572, 0.5987], ["O", 0.6625, 0.3831, 0.5926], ["Si", 0.4449, 0.7177, 0.8441], ["O", 0.7259, 0.6253, 0.7868], ["Sr", 0.8822, 0.1024, 0.7636], ["O", 0.1809, 0.3134, 0.5958], ["Si", 0.4206, 0.1539, 0.8201], ["O", 0.053, 0.517, 0.9621], ["O", 0.667, 0.0578, 0.6559], ["O", 0.4834, 0.1003, 0.8445], ["Si", 0.3552, 0.0003, 0.9523], ["O", 0.6943, 0.3215, 0.9617], ["O", 0.9853, 0.4371, 0.8203], ["Si", 0.6416, 0.9912, 0.9512], ["Sr", 0.122, 0.528, 0.8614], ["Sr", 0.8807, 0.3188, 0.9346], ["O", 0.3755, 0.6685, 0.8735], ["Sr", 0.7923, 0.0162, 0.8803], ["Si", 0.8935, 0.7375, 0.7805], ["O", 0.0332, 0.9813, 0.6939], ["O", 0.3251, 0.1743, 0.5933], ["O", 0.8337, 0.638, 0.9623], ["O", 0.9655, 0.6627, 0.6578], ["Si", 0.5102, 0.3035, 0.7285], ["Sr", 0.7701, 0.3877, 0.7724], ["Sr", 0.1294, 0.1017, 0.9365], ["Sr", 0.4744, 0.4336, 0.7962], ["Si", 0.6427, 0.5094, 0.6055], ["O", 0.7607, 0.3933, 0.8933], ["Sr", 0.6513, 0.2132, 0.6242], ["Sr", 0.6894, 0.4852, 0.6802], ["O", 0.9202, 0.6557, 0.8791], ["Sr", 0.7572, 0.7644, 0.9386], ["O", 0.0426, 0.0366, 0.594], ["O", 0.6468, 0.9956, 0.9194], ["O", 0.5077, 0.512, 0.5926], ["O", 0.1506, 0.8743, 0.8654], ["O", 0.5194, 0.9052, 0.6976]]}, "structure_after_r2scan": {"lattice_angstrom": [[9.567, 5.524, 0.0], [-9.567, 5.524, 0.0], [0.0, 0.0, 50.254]], "sites_fractional": [["Ga", 0.0032, 0.5052, 0.5525], ["Ga", 0.1624, 0.8349, 0.5608], ["Ga", 0.0057, 0.0062, 0.5584], ["Ga", 0.1684, 0.3347, 0.5577], ["Ga", 0.3376, 0.6703, 0.5606], ["Ga", 0.3343, 0.1677, 0.5572], ["Ga", 0.4947, 0.4996, 0.5573], ["Ga", 0.6663, 0.8344, 0.5495], ["Ga", 0.4997, 0.0054, 0.5616], ["Ga", 0.665, 0.3387, 0.5568], ["Ga", 0.8333, 0.6713, 0.559], ["Ga", 0.8298, 0.1706, 0.5635], ["N", 0.1713, 0.671, 0.5459], ["N", 0.3317, 0.9986, 0.5462], ["N", 0.1676, 0.1699, 0.544], ["N", 0.3317, 0.5031, 0.5453], ["N", 0.5004, 0.8384, 0.5454], ["N", 0.4984, 0.3359, 0.5443], ["N", 0.6652, 0.6659, 0.5443], ["N", 0.8352, 0.0055, 0.5469], ["N", 0.6677, 0.1718, 0.5466], ["N", 0.8363, 0.5067, 0.5452], ["N", 0.9962, 0.8357, 0.5457], ["N", 0.9981, 0.3335, 0.5469], ["Ga", 0.1693, 0.6694, 0.5068], ["Ga", 0.3333, 0.9995, 0.5076], ["Ga", 0.1675, 0.1672, 0.5062], ["Ga", 0.333, 0.5006, 0.5069], ["Ga", 0.4971, 0.8343, 0.5064], ["Ga", 0.499, 0.3329, 0.5062], ["Ga", 0.6665, 0.6644, 0.5056], ["Ga", 0.8367, 0.0038, 0.5067], ["Ga", 0.6664, 0.1663, 0.5078], ["Ga", 0.8326, 0.5009, 0.506], ["Ga", 0.0001, 0.8338, 0.5072], ["Ga", 0.9994, 0.3315, 0.5069], ["N", 0.0, 0.5, 0.4939], ["N", 0.1667, 0.8333, 0.4939], ["N", 0.0, 0.0, 0.4939], ["N", 0.1667, 0.3333, 0.4939], ["N", 0.3333, 0.6667, 0.4939], ["N", 0.3333, 0.1667, 0.4939], ["N", 0.5, 0.5, 0.4939], ["N", 0.6667, 0.8333, 0.4939], ["N", 0.5, 0.0, 0.4939], ["N", 0.6667, 0.3333, 0.4939], ["N", 0.8333, 0.6667, 0.4939], ["N", 0.8333, 0.1667, 0.4939], ["Ga", 0.0, 0.5, 0.455], ["Ga", 0.1667, 0.8333, 0.455], ["Ga", 0.0, 0.0, 0.455], ["Ga", 0.1667, 0.3333, 0.455], ["Ga", 0.3333, 0.6667, 0.455], ["Ga", 0.3333, 0.1667, 0.455], ["Ga", 0.5, 0.5, 0.455], ["Ga", 0.6667, 0.8333, 0.455], ["Ga", 0.5, 0.0, 0.455], ["Ga", 0.6667, 0.3333, 0.455], ["Ga", 0.8333, 0.6667, 0.455], ["Ga", 0.8333, 0.1667, 0.455], ["N", 0.1667, 0.6667, 0.4422], ["N", 0.3333, 1.0, 0.4422], ["N", 0.1667, 0.1667, 0.4422], ["N", 0.3333, 0.5, 0.4422], ["N", 0.5, 0.8333, 0.4422], ["N", 0.5, 0.3333, 0.4422], ["N", 0.6667, 0.6667, 0.4422], ["N", 0.8333, 1.0, 0.4422], ["N", 0.6667, 0.1667, 0.4422], ["N", 0.8333, 0.5, 0.4422], ["N", 0.0, 0.8333, 0.4422], ["N", 1.0, 0.3333, 0.4422], ["Ga", 0.1667, 0.6667, 0.4033], ["Ga", 0.3333, 1.0, 0.4033], ["Ga", 0.1667, 0.1667, 0.4033], ["Ga", 0.3333, 0.5, 0.4033], ["Ga", 0.5, 0.8333, 0.4033], ["Ga", 0.5, 0.3333, 0.4033], ["Ga", 0.6667, 0.6667, 0.4033], ["Ga", 0.8333, 1.0, 0.4033], ["Ga", 0.6667, 0.1667, 0.4033], ["Ga", 0.8333, 0.5, 0.4033], ["Ga", 0.0, 0.8333, 0.4033], ["Ga", 1.0, 0.3333, 0.4033], ["N", 0.0, 0.5, 0.3905], ["N", 0.1667, 0.8333, 0.3905], ["N", 0.0, 0.0, 0.3905], ["N", 0.1667, 0.3333, 0.3905], ["N", 0.3333, 0.6667, 0.3905], ["N", 0.3333, 0.1667, 0.3905], ["N", 0.5, 0.5, 0.3905], ["N", 0.6667, 0.8333, 0.3905], ["N", 0.5, 0.0, 0.3905], ["N", 0.6667, 0.3333, 0.3905], ["N", 0.8333, 0.6667, 0.3905], ["N", 0.8333, 0.1667, 0.3905], ["Ga", 0.0, 0.5, 0.3516], ["Ga", 0.1667, 0.8333, 0.3516], ["Ga", 0.0, 0.0, 0.3516], ["Ga", 0.1667, 0.3333, 0.3516], ["Ga", 0.3333, 0.6667, 0.3516], ["Ga", 0.3333, 0.1667, 0.3516], ["Ga", 0.5, 0.5, 0.3516], ["Ga", 0.6667, 0.8333, 0.3516], ["Ga", 0.5, 0.0, 0.3516], ["Ga", 0.6667, 0.3333, 0.3516], ["Ga", 0.8333, 0.6667, 0.3516], ["Ga", 0.8333, 0.1667, 0.3516], ["N", 0.1667, 0.6667, 0.3389], ["N", 0.3333, 1.0, 0.3389], ["N", 0.1667, 0.1667, 0.3389], ["N", 0.3333, 0.5, 0.3389], ["N", 0.5, 0.8333, 0.3389], ["N", 0.5, 0.3333, 0.3389], ["N", 0.6667, 0.6667, 0.3389], ["N", 0.8333, 1.0, 0.3389], ["N", 0.6667, 0.1667, 0.3389], ["N", 0.8333, 0.5, 0.3389], ["N", 0.0, 0.8333, 0.3389], ["N", 1.0, 0.3333, 0.3389], ["H", 0.3333, 1.0, 0.3186], ["H", 0.1667, 0.1667, 0.3186], ["H", 0.3333, 0.5, 0.3186], ["H", 0.5, 0.8333, 0.3186], ["H", 0.6667, 0.6667, 0.3186], ["H", 0.6667, 0.1667, 0.3186], ["H", 0.8333, 0.5, 0.3186], ["H", 0.0, 0.8333, 0.3186], ["H", 1.0, 0.3333, 0.3186], ["Ga", 0.0028, 0.496, 0.9973], ["Ga", 0.1707, 0.8353, 0.0015], ["Ga", 0.9909, 0.989, 0.9987], ["Ga", 0.1586, 0.3198, 0.9986], ["Ga", 0.3313, 0.6635, 0.0081], ["Ga", 0.3355, 0.166, 0.0007], ["Ga", 0.5034, 0.5025, 0.997], ["Ga", 0.666, 0.8328, 0.0004], ["Ga", 0.5014, 0.0009, 0.0037], ["Ga", 0.6742, 0.333, 0.9973], ["Ga", 0.8386, 0.661, 0.9983], ["Ga", 0.8279, 0.1587, 0.0003], ["N", 0.1654, 0.6657, 0.0134], ["N", 0.3359, 0.0005, 0.0142], ["N", 0.1643, 0.1569, 0.0124], ["N", 0.3308, 0.4946, 0.012], ["N", 0.4989, 0.8319, 0.0142], ["N", 0.5036, 0.3352, 0.0112], ["N", 0.67, 0.6675, 0.0115], ["N", 0.8296, 0.9962, 0.0137], ["N", 0.6664, 0.1654, 0.0137], ["N", 0.8382, 0.4961, 0.0125], ["N", 0.0023, 0.8288, 0.0129], ["N", 0.9959, 0.3266, 0.012], ["Ga", 0.1634, 0.666, 0.0524], ["Ga", 0.3331, 0.0005, 0.0525], ["Ga", 0.1657, 0.1645, 0.051], ["Ga", 0.3332, 0.4961, 0.0517], ["Ga", 0.502, 0.8348, 0.0531], ["Ga", 0.5017, 0.3341, 0.0504], ["Ga", 0.6678, 0.6665, 0.0506], ["Ga", 0.8336, 0.0002, 0.0518], ["Ga", 0.6681, 0.1687, 0.0519], ["Ga", 0.8339, 0.4994, 0.0507], ["Ga", 0.9992, 0.8327, 0.0512], ["Ga", 0.9992, 0.3327, 0.0508], ["N", 0.0, 0.5, 0.0644], ["N", 0.1667, 0.8333, 0.0644], ["N", 0.0, 0.0, 0.0644], ["N", 0.1667, 0.3333, 0.0644], ["N", 0.3333, 0.6667, 0.0644], ["N", 0.3333, 0.1667, 0.0644], ["N", 0.5, 0.5, 0.0644], ["N", 0.6667, 0.8333, 0.0644], ["N", 0.5, 0.0, 0.0644], ["N", 0.6667, 0.3333, 0.0644], ["N", 0.8333, 0.6667, 0.0644], ["N", 0.8333, 0.1667, 0.0644], ["Ga", 0.0, 0.5, 0.1034], ["Ga", 0.1667, 0.8333, 0.1034], ["Ga", 0.0, 0.0, 0.1034], ["Ga", 0.1667, 0.3333, 0.1034], ["Ga", 0.3333, 0.6667, 0.1034], ["Ga", 0.3333, 0.1667, 0.1034], ["Ga", 0.5, 0.5, 0.1034], ["Ga", 0.6667, 0.8333, 0.1034], ["Ga", 0.5, 0.0, 0.1034], ["Ga", 0.6667, 0.3333, 0.1034], ["Ga", 0.8333, 0.6667, 0.1034], ["Ga", 0.8333, 0.1667, 0.1034], ["N", 0.1667, 0.6667, 0.1161], ["N", 0.3333, 1.0, 0.1161], ["N", 0.1667, 0.1667, 0.1161], ["N", 0.3333, 0.5, 0.1161], ["N", 0.5, 0.8333, 0.1161], ["N", 0.5, 0.3333, 0.1161], ["N", 0.6667, 0.6667, 0.1161], ["N", 0.8333, 1.0, 0.1161], ["N", 0.6667, 0.1667, 0.1161], ["N", 0.8333, 0.5, 0.1161], ["N", 0.0, 0.8333, 0.1161], ["N", 1.0, 0.3333, 0.1161], ["Ga", 0.1667, 0.6667, 0.155], ["Ga", 0.3333, 1.0, 0.155], ["Ga", 0.1667, 0.1667, 0.155], ["Ga", 0.3333, 0.5, 0.155], ["Ga", 0.5, 0.8333, 0.155], ["Ga", 0.5, 0.3333, 0.155], ["Ga", 0.6667, 0.6667, 0.155], ["Ga", 0.8333, 1.0, 0.155], ["Ga", 0.6667, 0.1667, 0.155], ["Ga", 0.8333, 0.5, 0.155], ["Ga", 0.0, 0.8333, 0.155], ["Ga", 1.0, 0.3333, 0.155], ["N", 0.0, 0.5, 0.1678], ["N", 0.1667, 0.8333, 0.1678], ["N", 0.0, 0.0, 0.1678], ["N", 0.1667, 0.3333, 0.1678], ["N", 0.3333, 0.6667, 0.1678], ["N", 0.3333, 0.1667, 0.1678], ["N", 0.5, 0.5, 0.1678], ["N", 0.6667, 0.8333, 0.1678], ["N", 0.5, 0.0, 0.1678], ["N", 0.6667, 0.3333, 0.1678], ["N", 0.8333, 0.6667, 0.1678], ["N", 0.8333, 0.1667, 0.1678], ["Ga", 0.0, 0.5, 0.2067], ["Ga", 0.1667, 0.8333, 0.2067], ["Ga", 0.0, 0.0, 0.2067], ["Ga", 0.1667, 0.3333, 0.2067], ["Ga", 0.3333, 0.6667, 0.2067], ["Ga", 0.3333, 0.1667, 0.2067], ["Ga", 0.5, 0.5, 0.2067], ["Ga", 0.6667, 0.8333, 0.2067], ["Ga", 0.5, 0.0, 0.2067], ["Ga", 0.6667, 0.3333, 0.2067], ["Ga", 0.8333, 0.6667, 0.2067], ["Ga", 0.8333, 0.1667, 0.2067], ["N", 0.1667, 0.6667, 0.2195], ["N", 0.3333, 1.0, 0.2195], ["N", 0.1667, 0.1667, 0.2195], ["N", 0.3333, 0.5, 0.2195], ["N", 0.5, 0.8333, 0.2195], ["N", 0.5, 0.3333, 0.2195], ["N", 0.6667, 0.6667, 0.2195], ["N", 0.8333, 1.0, 0.2195], ["N", 0.6667, 0.1667, 0.2195], ["N", 0.8333, 0.5, 0.2195], ["N", 0.0, 0.8333, 0.2195], ["N", 1.0, 0.3333, 0.2195], ["H", 0.3333, 1.0, 0.2398], ["H", 0.1667, 0.1667, 0.2398], ["H", 0.3333, 0.5, 0.2398], ["H", 0.5, 0.8333, 0.2398], ["H", 0.6667, 0.6667, 0.2398], ["H", 0.6667, 0.1667, 0.2398], ["H", 0.8333, 0.5, 0.2398], ["H", 0.0, 0.8333, 0.2398], ["H", 1.0, 0.3333, 0.2398], ["O", 0.4974, 0.9944, 0.9642], ["O", 0.6304, 0.4847, 0.6367], ["Sr", 0.1643, 0.8029, 0.8186], ["O", 0.3439, 0.2249, 0.8306], ["O", 0.1714, 0.5816, 0.6514], ["Sr", 0.8604, 0.2971, 0.7068], ["Sr", 0.6453, 0.7104, 0.7475], ["O", 0.1042, 0.4433, 0.9058], ["O", 0.5001, 0.4148, 0.7502], ["O", 0.1316, 0.2588, 0.6884], ["Sr", 0.5403, 0.3569, 0.9363], ["O", 0.432, 0.0329, 0.6572], ["O", 0.3463, 0.7481, 0.8312], ["O", 0.9756, 0.8551, 0.8069], ["Sr", 0.3255, 0.5059, 0.6271], ["Sr", 0.4215, 0.431, 0.8694], ["Si", 0.9195, 0.2532, 0.8188], ["Si", 0.5381, 0.9795, 0.6672], ["O", 0.7777, 0.1157, 0.9643], ["O", 0.5072, 0.0042, 0.5971], ["O", 0.7382, 0.6933, 0.7042], ["O", 0.6826, 0.501, 0.8557], ["O", 0.0188, 0.8708, 0.9122], ["O", 0.3514, 0.1351, 0.9638], ["O", 0.2217, 0.8245, 0.7318], ["O", 0.9264, 0.8293, 0.7544], ["Si", 0.0223, 0.5476, 0.6654], ["O", 0.8372, 0.9284, 0.6423], ["Sr", 0.0904, 0.1083, 0.8372], ["O", 0.6935, 0.3689, 0.7254], ["Sr", 0.9877, 0.7609, 0.7109], ["O", 0.9492, 0.3571, 0.7494], ["Sr", 0.9614, 0.821, 0.6271], ["O", 0.8886, 0.0834, 0.7108], ["Sr", 0.2996, 0.8218, 0.6234], ["O", 0.8889, 0.3931, 0.6582], ["Sr", 0.7321, 0.8809, 0.6848], ["O", 0.6186, 0.8418, 0.9644], ["O", 0.4873, 0.8233, 0.6536], ["Sr", 0.6567, 0.9104, 0.6155], ["O", 0.2737, 0.3327, 0.9099], ["Si", 0.7421, 0.521, 0.8862], ["O", 0.6481, 0.5629, 0.9044], ["Sr", 0.7487, 0.7272, 0.8333], ["Si", 0.1858, 0.1766, 0.6047], ["Si", 0.0079, 0.818, 0.8821], ["O", 0.3691, 0.6388, 0.7322], ["Sr", 0.3035, 0.7243, 0.6952], ["O", 0.6468, 0.9169, 0.768], ["O", 0.7856, 0.6564, 0.5949], ["O", 0.4778, 0.5911, 0.8306], ["Sr", 0.0353, 0.6849, 0.9368], ["O", 0.9929, 0.1702, 0.9054], ["O", 0.1907, 0.1913, 0.6362], ["Sr", 0.4756, 0.9505, 0.7434], ["Sr", 0.202, 0.0124, 0.755], ["O", 0.0438, 0.5513, 0.6984], ["O", 0.1211, 0.8018, 0.595], ["O", 0.3364, 0.0202, 0.7988], ["O", 0.1596, 0.3271, 0.8642], ["Si", 0.1291, 0.3143, 0.896], ["O", 0.1572, 0.2973, 0.9636], ["O", 0.9962, 0.6585, 0.7806], ["O", 0.5029, 0.5216, 0.9613], ["Sr", 0.7173, 0.3002, 0.8476], ["Sr", 0.286, 0.5079, 0.9429], ["Sr", 0.9566, 0.1824, 0.6451], ["Si", 0.0524, 0.1255, 0.7088], ["Sr", 0.4009, 0.9191, 0.8809], ["O", 0.3549, 0.0014, 0.9208], ["O", 0.9291, 0.8823, 0.8645], ["O", 0.2217, 0.8574, 0.9649], ["O", 0.3614, 0.6779, 0.5959], ["O", 0.4687, 0.3387, 0.7], ["O", 0.6078, 0.8463, 0.8492], ["Sr", 0.5972, 0.9801, 0.8106], ["Sr", 0.1367, 0.5894, 0.7514], ["O", 0.5711, 0.2735, 0.806], ["O", 0.943, 0.9479, 0.9646], ["O", 0.846, 0.1463, 0.8445], ["O", 0.037, 0.2273, 0.8051], ["O", 0.1255, 0.173, 0.7384], ["Sr", 0.298, 0.1433, 0.6745], ["Sr", 0.3076, 0.4061, 0.7229], ["O", 0.7884, 0.2034, 0.7981], ["O", 0.4385, 0.1525, 0.7376], ["O", 0.8206, 0.1633, 0.5991], ["O", 0.6665, 0.3838, 0.5919], ["Si", 0.4523, 0.7066, 0.8462], ["O", 0.7425, 0.6323, 0.7879], ["Sr", 0.9003, 0.1214, 0.7631], ["O", 0.1796, 0.3173, 0.5941], ["Si", 0.4287, 0.1478, 0.8198], ["O", 0.0537, 0.5109, 0.9625], ["O", 0.6962, 0.0819, 0.6564], ["O", 0.4827, 0.0856, 0.8441], ["Si", 0.3544, 0.9975, 0.9521], ["O", 0.692, 0.3212, 0.9621], ["O", 0.9602, 0.4116, 0.8282], ["Si", 0.6389, 0.9862, 0.9513], ["Sr", 0.1323, 0.5393, 0.8615], ["Sr", 0.8765, 0.3144, 0.9339], ["O", 0.3839, 0.6493, 0.8754], ["Sr", 0.7942, 0.9978, 0.8819], ["Si", 0.9104, 0.745, 0.7817], ["O", 0.0787, 0.0002, 0.6981], ["O", 0.3223, 0.176, 0.5931], ["O", 0.8481, 0.6427, 0.963], ["O", 0.9883, 0.6749, 0.6603], ["Si", 0.5268, 0.315, 0.7291], ["Sr", 0.7885, 0.3976, 0.7748], ["Sr", 0.124, 0.0995, 0.9365], ["Sr", 0.4866, 0.4318, 0.7978], ["Si", 0.6479, 0.5088, 0.6056], ["O", 0.7357, 0.3782, 0.8966], ["Sr", 0.6573, 0.2256, 0.6256], ["Sr", 0.7059, 0.4991, 0.6814], ["O", 0.9107, 0.642, 0.8854], ["Sr", 0.7517, 0.7519, 0.9399], ["O", 0.041, 0.0372, 0.5943], ["O", 0.6391, 0.9858, 0.9195], ["O", 0.5105, 0.5106, 0.5937], ["O", 0.1481, 0.8321, 0.8678], ["O", 0.5406, 0.9536, 0.6987]]}, "definitions": "The barrier for holes is the channel's valence edge less the insulator's, and that for electrons is the insulator's conduction edge less the channel's. By our own rule, the glass's valence edge passes over one filled level for every 20 anions, which in oxides usually puts it 0.2 to 0.7 eV under the highest, and with nitrogen can put it further. Its conduction edge passes over up to as many empty levels that are spread over fewer than ten atoms.", "run_times": ["r²SCAN and HSE06 on the channel's crystal (4 atoms): 11 s on 16 vCPUs (Intel Xeon).", "melt, quench and vibrations of the glass with PET-MAD, 6 runs (106 atoms): 1,825 to 1,887 s each on 4 vCPUs (AMD EPYC).", "r²SCAN relaxation of the glass in the DFT code, 6 runs (106 atoms): 138 to 912 s each on 16 vCPUs (AMD EPYC, Intel Xeon).", "levels of the glass in the DFT code, once with HSE06 and twice with dielectric-dependent PBE0, 6 runs (106 atoms): 237 to 476 s each on 16 vCPUs (AMD EPYC, Intel Xeon).", "melt and quench of the insulator on the channel with PET-MAD, 10 runs (292 atoms): 533 to 1,577 s each on 16 vCPUs (AMD EPYC, Intel Xeon).", "r²SCAN relaxation of the stack in the DFT code, 10 runs (382 atoms): 424 to 1,508 s each on 16 vCPUs (AMD EPYC, Intel Xeon)."]}